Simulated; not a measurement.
{"formula": "Sc2Mg2Hf", "space_group": "I4/mmm", "property": "relaxed structure and formation energy", "method": {"name": "r²SCAN", "program": "dft", "known_error": "On alloys and other crystals with few anions or none in our tests, it missed measured formation enthalpies by 0.05 eV per atom and volumes by 1.5% on average. Its competing phases and elements may have used any of our builds. Put on one zero, their energies agreed within 0.13 meV per atom in nine of ten, but about one magnetic run in fifty ended in another state."}, "notes": ["A learned potential took the relaxation's first steps, and DFT finished it. No distortion of lower symmetry was looked for, except any that an order of spins or orbitals brings, so the crystal may be unstable against one.", "The values with spin–orbit coupling rest on a further run, with no atom moved. All the others leave it out.", "The hull is built from a list of measured and predicted phases of these elements, in the same method. Most of those were relaxed by a learned potential and then loosely by DFT, which in a few left the potential's cell as it was.", "In our tests the cohesive energies of 22 transition metals missed by 0.4 eV per atom on average, and a compound carries its elements' errors in proportion.", "The states at the Fermi level are averaged over about 0.1 eV.", "The formation energy is relative to hcp Sc (ferromagnetic in r²SCAN, unlike the real metal; the moments lower that metal by about 40 meV per Sc atom), hcp Mg and hcp Hf.", "Our list of phases has no other structure of this formula, so none was compared."], "values": {"formation_energy_eV_per_atom": -0.033, "energy_above_hull_meV_per_atom": 0, "cohesive_energy_eV_per_atom": 3.6, "band_gap_eV": 0.0, "states_at_fermi_level_per_eV_per_atom": 0.73, "unenhanced_sommerfeld_coefficient_mJ_per_K2_per_mol_of_atoms": 1.72, "density_g_per_cm3": 4.55, "volume_Å3_per_atom": 23.16, "magnetic_order": "none", "formation_energy_with_spin_orbit_eV_per_atom": -0.036, "band_gap_with_spin_orbit_eV": 0.0, "states_at_fermi_level_with_spin_orbit_per_eV_per_atom": 0.73, "dimensions_of_bonding": 3, "is_polar": false, "nearest_neighbours_Å": {"Mg–Mg": 3.1, "Sc–Hf": 3.16}, "neighbours": {"Sc": "4 Hf at 3.16 Å, 4 Sc at 3.24 Å and 4 Mg at 3.25 Å [cuboctahedron]", "Mg": "8 Mg (4 at 3.10 and 4 at 3.24 Å) and 4 Sc at 3.25 Å [cuboctahedron]", "Hf": "8 Sc at 3.16 Å and 4 Hf at 3.24 Å [cuboctahedron]"}, "lowest_mixture_of_other_formulas": [{"formula": "ScMg", "space_group": "Pm-3m", "share_of_atoms": 0.76, "formation_energy_eV_per_atom": -0.039, "structure_is_from": "the Materials Project"}, {"formula": "ScHf15", "space_group": "P-6m2", "share_of_atoms": 0.213, "formation_energy_eV_per_atom": -0.004, "structure_is_by_analogy": true}, {"formula": "ScMg3", "space_group": "P6_3/mmc", "share_of_atoms": 0.027, "formation_energy_eV_per_atom": -0.033, "structure_is_from": "the Materials Project"}], "energy_above_that_mixture_meV_per_atom": -2}, "structure": {"cell": {"a": 3.239, "c": 22.07}, "sites": [["Sc", "4e", 0, 0, 0.4017], ["Mg", "4e", 0, 0, 0.2027], ["Hf", "2a", 0, 0, 0]], "relaxed_in": "r²SCAN", "before_relaxation": {"source": "a calculated one from the Alexandria database", "space_group": "I4/mmm", "cell": {"a": 3.231, "c": 22.16}, "sites": [["Sc", "4e", 0, 0, 0.4021], ["Mg", "4e", 0, 0, 0.2022], ["Hf", "2a", 0, 0, 0]]}}, "notes_on_the_results": {"notes": ["The relaxed crystal is itself among the listed phases, one from Alexandria.", "No lower state came from starting with parallel or opposed spins. The first, coarse run had moments, which died in the relaxation."]}, "run_times": {"relaxation_and_ground_state": ["The learned potential PET-MAD, first guess at the structure, which DFT may not use (5 atoms): 10 s on 4 vCPUs (Intel Xeon).", "r²SCAN single point, 16 runs: from 5 s (5 atoms, 256 k-points, light settings) to 39 s (10 atoms, 128 k-points, spin-polarised, light settings) on 4 vCPUs, summing to 3.5 min.", "r²SCAN single point (10 atoms, 196 k-points, spin-polarised, light settings): 10 s on 16 vCPUs (Intel Xeon Platinum 8488C).", "r²SCAN relaxation, 3 runs (5 atoms, 5 steps): from 19 s to 22 s (both of those: 324 k-points, spin-polarised) on 4 vCPUs (Intel Xeon 6975P-C), summing to 60 s.", "r²SCAN single point with band energies (5 atoms, 400 k-points, bands at 198 k-points): 10 s on 4 vCPUs (Intel Xeon 6975P-C).", "r²SCAN single point with density of states (5 atoms, 243 k-points, 1,944-point k-mesh for the density of states): 7 s on 4 vCPUs (AMD EPYC 9R45).", "r²SCAN+SOC single point with density of states (5 atoms, 243 k-points, 1,944-point k-mesh for the density of states): 31 s on 4 vCPUs (Intel Xeon Platinum 8488C).", "Together these used 25 vCPU-minutes."]}}